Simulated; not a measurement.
{"formula": "Sn3WO6", "space_group": "C2/c", "property": "refractive index and optical absorption", "method": {"name": "r²SCAN+rVV10 by independent particles, moved to HSE06's gap, without excitons, local fields, phonons or spin–orbit coupling", "program": "dft", "known_error": "In our tests on 54 crystals with direct gaps over 1.2 eV, it missed the refractive index measured below the gap by 3% on average, while Abbe numbers were about a quarter too high, and absorption near the edge was often only half the measured."}, "notes": ["Local fields would lower the index and the absorption most for light polarised perpendicular to its layers. In our tests on four layered semiconductors, that index less the one within the layers was 0.2 to 0.6 too high, so a large birefringence may be half the real one, and a small one many times too small or of the wrong sign. If p, d or f levels of W form a band edge, spin–orbit coupling mixes them, which can brighten a weak or forbidden transition, though not one that parity forbids, and can shrink the spread between polarisations.", "The onsets share the error of HSE06's gap. In our tests on 25 oxides of early transition metals to which it gave 2 to 4 eV, HSE06 missed the measured gap, mostly an edge of absorption, by 0.4 eV on average, and was usually too wide.", "Coordinates of k are in the reciprocal axes of the conventional cell.", "The remaining notes are on the crystal's structure and ground state.", "The gap in r²SCAN+rVV10 is typically 20 to 30% too narrow, by our tests."], "values": {"refractive_index_at_long_wavelengths": 2.37, "electronic_permittivity": 5.64, "refractive_index_at_589_nm": 2.55, "refractive_index_at_589_nm_by_polarisation": {"at 35° from c": 2.45, "along b": 2.59, "at 13° from a": 2.61}, "birefringence_at_long_wavelengths": 0.097, "birefringence_at_589_nm": 0.156, "abbe_number": null, "onset_of_direct_absorption_at_1_per_μm_eV": 2.73, "onset_above_band_gap_eV": 0.08, "onset_of_direct_absorption_at_10_per_μm_eV": 3.11, "direct_absorption_at_589_nm_per_μm": 0, "efficiency_of_an_ideal_solar_cell_0.5_μm_thick_by_direct_absorption_percent": 7.9}, "structure": {"cell": {"a": 12.684, "b": 8.04, "c": 13.693, "beta": 111.49}, "sites": [["Sn", "8f", 0.0733, 0.1262, 0.1171], ["Sn", "8f", 0.1624, 0.4364, 0.3721], ["Sn", "8f", 0.1668, 0.1494, 0.8844], ["W", "8f", 0.0792, 0.3689, 0.5913], ["O", "8f", 0.0441, 0.1453, 0.5432], ["O", "8f", 0.0455, 0.4004, 0.0796], ["O", "8f", 0.0634, 0.3568, 0.8799], ["O", "8f", 0.1707, 0.3417, 0.722], ["O", "8f", 0.1869, 0.3926, 0.5307], ["O", "8f", 0.2101, 0.1407, 0.0596]], "relaxed_in": "r²SCAN+rVV10", "starting_structure": "a calculated one from the Materials Project"}, "ground_state": {"method": "r²SCAN+rVV10", "program": "dft", "energy_above_hull_meV_per_atom": 35, "magnetic_order": "none"}, "notes_on_the_results": {"notes": ["Every transition is moved up by 0.56 eV, which makes the least direct gap 2.66 eV, as in HSE06. That is also its band gap.", "The transition across r²SCAN+rVV10's least direct gap, at a point near k = (0, 0.17, 0), is weak: its Kane energy 2|p|²/m is 0.16 eV, as a mean over polarisations. The first transition at that point whose mean Kane energy is 1 eV or more lies 1.09 eV higher.", "Some polarisation reaches 1 per μm at 2.67 eV, and at 2.87 eV all of them do, a spread of 0.19 eV. The first polarisation lies along b and the last at 34° from a, 90° apart. In between, the strongest absorption falls back to 1.7 per μm, at 2.81 eV.", "Up to 10 eV, the mean ε₂, smoothed, has peaks of 5.6 at 4.0 eV and 6.1 at 6.5 eV.", "The mean index rises by 0.1898 from 656 to 486 nm, for an Abbe number of 8.2, which doesn't count, since the crystal absorbs at or near those wavelengths.", "Sunlight (AM1.5G) offers 4.4 mA/cm² above the band gap of 2.66 eV, of which a film 500 nm thick on a mirror, with no reflection at its front, absorbs 3.7. With only the radiative loss of a perfect absorber with that gap, a film's efficiency would be 7.9%."]}, "run_times": {"this_property": ["HSE06 single point with band energies (40 atoms, 18 k-points, bands at 3 k-points): 48 s on 32 vCPUs (AMD EPYC).", "r²SCAN+rVV10 single point with independent-particle optics, 2 runs (40 atoms, 30 k-points): 31 s (1 k-point for the optics, 79 empty bands) and 11 min (152 empty bands) on 16 vCPUs (AMD EPYC).", "Together these used 3.6 vCPU-hours."]}}